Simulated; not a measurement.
{"formula": "Ba3RuO6", "space_group": "P2_1/c", "property": "relaxed structure and formation energy", "method": {"name": "r²SCAN", "program": "dft", "known_error": "On oxides and halides in our tests, it missed measured formation enthalpies by 0.07 eV per atom and volumes by 1% on average. Its competing phases and elements may have used one too. Put on one zero, their energies agreed within 0.13 meV per atom in nine of ten, but about one magnetic run in fifty ended in another state."}, "notes": ["A learned potential took the relaxation's first steps, and DFT finished it. No distortion of lower symmetry was looked for, except any that an order of spins or orbitals brings, so the crystal may be unstable against one.", "The hull is built from a list of measured and predicted phases of these elements, in the same method. Most of those were relaxed by a learned potential and then loosely by DFT, which in a few left the potential's cell as it was.", "In our tests the cohesive energies of 22 transition metals missed by 0.4 eV per atom on average, and a compound carries its elements' errors in proportion.", "A label such as Ba1 counts that element's sites, in the structure's order.", "The formation energy is relative to bcc Ba, hcp Ru and O₂ molecules.", "Our list of phases has no other structure of this formula, so none was compared.", "Its gap is called direct or indirect in the zone of the magnetic cell, which is twice as large as the crystal's primitive cell and folds its bands.", "The calculation leaves out spin–orbit coupling, which is strong on Ru, and can change or remove the moments, and with them the order and any gap.", "r²SCAN can choose the wrong magnetic order, or give one to a crystal that really has none."], "caution": "Some of these results are doubtful; see the notes after them.", "values": {"formation_energy_eV_per_atom": -2.262, "energy_above_hull_meV_per_atom": 57, "cohesive_energy_eV_per_atom": 5.21, "band_gap_eV": 0.14, "gap_is_direct": false, "least_direct_gap_eV": 0.18, "density_g_per_cm3": 6.06, "volume_Å3_per_atom": 16.69, "magnetic_order": "antiferromagnetic", "kind_of_order_is_decided_in_this_method": true, "net_moment_μB_per_formula_unit": 0.0, "dimensions_of_bonding": 3, "is_polar": false, "nearest_neighbours_Å": {"Ru–O": 1.91, "Ba–O": 2.54}, "neighbours": {"Ba1": "6 O (2 at 2.54 and 4 at 2.59 Å) [BaO₆ octahedron, angles 83 to 97°]", "Ba2": "11 O at 2.67 to 3.59 Å [1 more O at 3.85 Å]", "Ru": "6 O (2 at 1.91, 2 at 1.92 and 2 at 1.95 Å) [RuO₆ octahedron]", "O1": "1 Ru at 1.91 Å and 4 Ba (3 at 2.59 to 2.91 and 1 at 3.37 Å)", "O2": "1 Ru at 1.95 Å and 5 Ba (3 at 2.54 to 2.74 and 2 at 3.51 to 3.55 Å)", "O3": "1 Ru at 1.92 Å and 4 Ba at 2.59 to 3.16 Å"}, "shortest_distances_of_other_pairs_Å": {"Ba–Ru": 3.59, "Ba–Ba": 3.67}, "lowest_mixture_of_other_formulas": [{"formula": "Ba5Ru2O9(O2)", "space_group": "C2/c", "share_of_atoms": 0.9, "formation_energy_eV_per_atom": -2.271, "structure_is_from": "the Materials Project"}, {"formula": "BaO", "space_group": "Fm-3m", "share_of_atoms": 0.1, "formation_energy_eV_per_atom": -2.759, "structure_is_from": "the Materials Project"}], "energy_above_that_mixture_meV_per_atom": 57}, "structure": {"cell": {"a": 6.272, "b": 6.115, "c": 10.46, "beta": 123.67}, "sites": [["Ba", "2a", 0, 0, 0], ["Ba", "4e", 0.2732, 0.0251, 0.7568], ["Ru", "2d", 0.5, 0, 0.5], ["O", "4e", 0.2069, 0.0136, 0.294], ["O", "4e", 0.324, 0.7034, 0.0553], ["O", "4e", 0.3666, 0.2403, 0.553]], "relaxed_in": "r²SCAN", "before_relaxation": {"source": "a calculated one from the Alexandria database", "space_group": "P2_1/c", "cell": {"a": 6.251, "b": 6.298, "c": 10.656, "beta": 123.99}, "sites": [["Ba", "2a", 0, 0, 0], ["Ba", "4e", 0.2678, 0.0394, 0.7525], ["Ru", "2d", 0.5, 0, 0.5], ["O", "4e", 0.2019, 0.0289, 0.2914], ["O", "4e", 0.3033, 0.6853, 0.0474], ["O", "4e", 0.3801, 0.2492, 0.556]]}}, "notes_on_the_results": {"notes": ["Without a U, the gap in r²SCAN of a compound with moments on an open d shell can be several times too narrow."]}, "run_times": {"relaxation_and_ground_state": ["The learned potential PET-MAD, first guess at the structure, which DFT may not use (20 atoms): 8 s on 4 vCPUs (AMD EPYC).", "r²SCAN single point (20 atoms, 36 k-points, spin-polarised): 30 s on 4 vCPUs (AMD EPYC).", "r²SCAN single point, 15 runs: from 7 s (20 atoms, 90 k-points, light settings) to 51 s (40 atoms, 48 k-points, spin-polarised, light settings) on 16 vCPUs, summing to 6.3 min.", "r²SCAN relaxation (20 atoms, 120 k-points, spin-polarised, 9 steps): 61 s on 16 vCPUs (Intel Xeon).", "r²SCAN single point with band energies, 3 runs (40 atoms, 140 k-points, spin-polarised): from 56 s (bands at 9 k-points) to 1.7 min (bands at 89 k-points) on 16 vCPUs (AMD EPYC), summing to 4.2 min.", "Together these used 3.1 vCPU-hours."]}}